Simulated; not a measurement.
{"formula": "SrFeGe", "space_group": "P4/nmm", "property": "relaxed structure and formation energy", "method": {"name": "r²SCAN+rVV10", "program": "dft"}, "notes": ["The hull is built from a list of measured and predicted phases of these elements, in the same method. Most of those were relaxed by a learned potential and then loosely by DFT, which in a few left the potential's cell as it was.", "In our tests the cohesive energies of 22 transition metals missed by 0.4 eV per atom on average, and a compound carries its elements' errors in proportion.", "Our list of phases has no other structure of this formula, so none was compared.", "r²SCAN puts the magnetic metals Cr, Fe and Co too low in energy beside many of their compounds, so one that has been made can seem unstable, most of all where that element is among its competing phases. In our tests, the formation energies of CoSb, Co₂P, Zr₂Co, HfCo₂, FeGe, FeSi and Cr₃Si lay about 0.1 to 0.2 eV per atom above measured ones, but those of Pt's alloys with Cr or Fe (CrPt₃, FePt, FePt₃ and Fe₃Pt) lay about as far below.", "r²SCAN+rVV10 can give a metal moments that are too large, or that the real one lacks, and can choose the wrong order."], "caution": "Some of these results are doubtful; see the notes after them.", "structure": {"origin_choice": 2, "cell": {"a": 4.3, "c": 7.256}, "sites": [["Sr", "2c", 0.25, 0.25, 0.3251], ["Fe", "2a", 0.75, 0.25, 0], ["Ge", "2c", 0.25, 0.25, 0.8119]], "relaxed_in": "r²SCAN+rVV10", "before_relaxation": {"source": "a guess, made by putting other elements into a known structure and scaling its cell", "space_group": "P4/nmm", "origin_choice": 2, "cell": {"a": 3.879, "c": 9.608}, "sites": [["Sr", "2c", 0.25, 0.25, 0.2891], ["Fe", "2a", 0.75, 0.25, 0], ["Ge", "2c", 0.25, 0.25, 0.9082]]}}, "values": {"formation_energy_eV_per_atom": -0.326, "energy_above_hull_meV_per_atom": 168, "cohesive_energy_eV_per_atom": 3.97, "band_gap_eV": 0.0, "states_at_fermi_level_per_eV_per_atom": 0.05, "unenhanced_sommerfeld_coefficient_mJ_per_K2_per_mol_of_atoms": 0.13, "density_g_per_cm3": 5.35, "volume_Å3_per_atom": 22.36, "magnetic_order": "antiferromagnetic", "kind_of_order_is_decided_in_this_method": true, "net_moment_μB_per_formula_unit": 0.0, "dimensions_of_bonding": 3, "is_polar": false, "nearest_neighbours_Å": {"Fe–Ge": 2.55, "Sr–Fe": 3.19}, "neighbours": {"Sr": "4 Fe at 3.19 Å, 6 Ge (4 at 3.20, 1 at 3.53 and 1 at 3.72 Å) and 4 Sr at 3.96 Å", "Fe": "4 Ge at 2.55 Å, 4 Fe at 3.04 Å and 4 Sr at 3.19 Å", "Ge": "4 Fe at 2.55 Å and 5 Sr (4 at 3.20 and 1 at 3.53 Å) [1 more Sr at 3.72 Å]"}, "lowest_mixture_of_other_formulas": [{"formula": "SrGe", "space_group": "Cmcm", "share_of_atoms": 0.667, "formation_energy_eV_per_atom": -0.741, "structure_is_from": "the Materials Project"}, {"formula": "Fe", "share_of_atoms": 0.333}], "energy_above_that_mixture_meV_per_atom": 168}, "notes_on_the_results": {"notes": ["DFT reaches this structure both by itself and after a learned potential has taken the relaxation's first steps. No distortion of lower symmetry was looked for, except any that an order of spins or orbitals brings, so the crystal may be unstable against one.", "The states at the Fermi level are averaged over about 0.1 eV. Its bands overlap so little that this average may be what gives it most of them, so they and the Sommerfeld coefficient are only rough.", "The crystal's relaxation moved far from the starting structure.", "The crystal's strongest bonds, judged by their lengths, formed layers before its relaxation, and now form a three-dimensional network. A bond that joins them, Sr–Ge, has shortened from 5.95 to 3.53 Å.", "The formation energy is relative to fcc Sr (ferromagnetic in r²SCAN+rVV10, unlike the real metal; the moments lower that metal by about 8 meV per Sr atom), ferromagnetic bcc Fe and diamond Ge.", "In its magnetic order, a distortion strains the crystal by up to 1.3%, which is averaged out in the structure that is given.", "It has no gap, as the valence and conduction bands overlap, by at least 0.12 eV."], "on_the_method": {"known_error": "On compounds with a large volume per atom in our tests, it missed measured formation enthalpies by 0.06 eV per atom and volumes by 1.7% on average. Its competing phases and elements may have used any of our builds. Put on one zero, their energies agreed within 0.13 meV per atom in nine of ten, but about one magnetic run in fifty ended in another state."}}, "run_times": {"relaxation_and_ground_state": ["The learned potential PET-OMat, first guess at the structure, which DFT may not use (6 atoms): 8 s on 4 vCPUs (AMD EPYC).", "r²SCAN+rVV10 single point, 19 runs: from 8 s (6 atoms, 64 k-points, spin-polarised) to 44 s (6 atoms, 294 k-points, spin-polarised, light settings) on 4 vCPUs, summing to 8.9 min.", "r²SCAN+rVV10 single point, 22 runs (spin-polarised): from 6 s (12 atoms, 196 k-points, light settings) to 28 s (24 atoms, 128 k-points, light settings) on 16 vCPUs (AMD EPYC), summing to 4.3 min.", "r²SCAN+rVV10 relaxation, 14 runs (spin-polarised): from 15 s (6 atoms, 576 k-points, 2 steps) to 73 s (24 atoms, 72 k-points, 8 steps) on 16 vCPUs, summing to 6.8 min.", "r²SCAN+rVV10 relaxation, 2 runs (6 atoms, 100 k-points, spin-polarised): 23 s (2 steps) and 74 s (8 steps) on 4 vCPUs (Intel Xeon).", "r²SCAN+rVV10 single point with band energies, 3 runs (12 atoms, 320 k-points, spin-polarised): from 12 s (bands at 11 k-points) to 62 s (bands at 19 k-points) on 16 vCPUs, summing to 1.8 min.", "Together these used 4.1 vCPU-hours."]}}